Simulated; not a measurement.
{"formula": "SrRh2Si2", "space_group": "Fddd", "property": "plasma frequency and Fermi velocity", "method": {"name": "r²SCAN", "program": "The DFT code and BoltzTraP2 26.3.1", "known_error": "In our tests on 28 metals, its plasma frequencies missed the measured ones by 13% in the median and were mostly too high, most of all in the magnets Fe and FeSn, at 1.7 and 2.6 times the measured."}, "notes": ["BoltzTraP2 interpolated the bands from 3660 irreducible k-points. The sums over the Fermi surface are at 300 K, without spin–orbit coupling. The plasma frequency is Drude's, unscreened. All electrons are taken to have one mean free path λ, which isn't calculated. Correlations that make electrons heavier are left out."], "values": {"plasma_frequency_eV": 2.56, "rms_fermi_velocity_1e5_m_per_s": 3.87, "resistivity_times_mean_free_path_1e-16_ohm_m2": 32.6, "lowest_plasma_frequency_eV": 1.45, "highest_plasma_frequency_eV": 3.51, "resistivity_times_mean_free_path_along_best_axis_1e-16_ohm_m2": 18.2, "resistivity_times_mean_free_path_along_worst_axis_1e-16_ohm_m2": 74.7}, "structure": {"origin_choice": 2, "cell": {"a": 6.043, "b": 10.112, "c": 12.563}, "sites": [["Sr", "8a", 0.125, 0.125, 0.125], ["Rh", "16g", 0.125, 0.125, 0.5051], ["Si", "16f", 0.125, 0.444, 0.125]], "relaxed_in": "r²SCAN", "starting_structure": "a calculated one from the Alexandria database"}, "ground_state": {"method": "r²SCAN", "program": "dft", "energy_above_hull_meV_per_atom": 30, "magnetic_order": "none"}, "notes_on_the_results": {"notes": ["The plasma frequency is 3.51 eV along c, 2.29 along a and 1.45 along b, with a root mean square of 2.56. On their own k-mesh, these sums have 0.32 states per eV and atom at the Fermi level.", "The resistivity times λ is 18.2 × 10⁻¹⁶ Ω m² along c, 42.2 along a and 74.7 along b, with a harmonic mean of 32.6.", "The remaining notes are on the crystal's structure and ground state.", "The crystal lies 30 meV per atom above another structure of this formula, one built by analogy with a form of SrRh₂Ge₂, in space group I4/mmm."]}, "run_times": {"this_property": ["r²SCAN single point with band energies, 11 runs (10 atoms, 240 k-points): from 5 s (bands at 79 k-points) to 34 s (bands at 1,323 k-points) on 16 vCPUs (AMD EPYC), summing to 3.2 min.", "BoltzTraP2, band interpolation and Boltzmann transport, 4 runs (10 atoms, 6 bands): from 3 s (79 irreducible k-points) to 10 s (1,323 irreducible k-points) on 4 vCPUs (Intel Xeon), summing to 20 s.", "BoltzTraP2, band interpolation and Boltzmann transport (10 atoms, 6 bands, 3,660 irreducible k-points): 81 s on 32 vCPUs (AMD EPYC).", "Together these used 96 vCPU-minutes."]}}